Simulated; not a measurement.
{"formula": "Pb2O3", "space_group": "P2_1/c", "property": "relaxed structure and ground state", "method": {"name": "optB86b-vdW", "program": "VASP 6.6.1", "in_general": "The crystal is relaxed with density functional theory in VASP, a plane-wave PAW code, using optB86b-vdW, a nonlocal van der Waals functional, with spin. DFT starts from a learned potential's guess (PET-MAD or PET-OMat) where that lies near the starting structure, and from the starting structure too where the guess goes far. A few collinear magnetic orders are tried wherever a moment survives, and the relaxation keeps the starting symmetry unless such an order lowers it. All this is at 0 K, for perfectly ordered crystals, without zero-point energy, spin–orbit coupling or a Hubbard U. VASP gives the energies, forces and stresses, and our own optimiser moves the atoms and the cell, with the stress corrected for the finite cutoff.", "caveats": ["Spin–orbit coupling, which is left out, may narrow or close this gap. In our tests on 186 insulators with lead, pooled over methods from PBE and r²SCAN to hybrids and G₀W₀, it took 0.3 eV off the gap in the median, and up to 1.4."]}, "structure": {"cell": {"a": 7.611, "b": 5.713, "c": 7.858, "beta": 112.93}, "sites": [["Pb", "4e", 0.0911, 0.2457, 0.117], ["Pb", "4e", 0.3878, 0.7409, 0.8594], ["O", "4e", 0.0723, 0.0633, 0.3615], ["O", "4e", 0.1917, 0.5932, 0.5493], ["O", "4e", 0.3727, 0.1284, 0.7707]], "relaxed_in": "optB86b-vdW", "starting_structure": "a calculated one from the Materials Project", "before_relaxation": {"space_group": "P2_1/c", "cell": {"a": 7.601, "b": 5.681, "c": 7.851, "beta": 112.93}, "sites": [["Pb", "4e", 0.0886, 0.2456, 0.1171], ["Pb", "4e", 0.3877, 0.7417, 0.8539], ["O", "4e", 0.0663, 0.0675, 0.3596], ["O", "4e", 0.1906, 0.5912, 0.5504], ["O", "4e", 0.3687, 0.1269, 0.7651]]}}, "values": {"volume_Å3_per_atom": 15.73, "density_g_per_cm3": 9.76, "formation_energy_eV_per_atom": -1.083, "band_gap_eV": 1.09, "least_direct_gap_eV": 1.15, "magnetic_order": "none"}, "notes_on_the_results": {"notes": ["Relaxed Pb₂O₃: space group P2_1/c, 20 atoms in the primitive cell, 15.73 Å³ per atom, 9.76 g/cm³", "Neighbours: Pb1 has 6 O (1 at 2.13, 2 at 2.22 and 3 at 2.24 Å) [PbO₆ octahedron, angles 80 to 99°]. Pb2 has 6 O at 2.31 to 2.97 Å [1 more O at 3.43 Å]. O1 has 4 Pb (3 at 2.24 and 1 at 2.97 Å). O2 has 4 Pb (2 at 2.22, 1 at 2.46 and 1 at 2.66 Å). O3 has 4 Pb (3 at 2.13 to 2.50 and 1 at 2.86 Å). The shortest Pb–Pb distance is 3.35 Å.", "Formation energy: −1.083 eV per atom, from fcc Pb (space group Fm-3m) and O₂ molecules.", "Magnetism: no moments survive from a start with parallel spins.", "Band gap (optB86b-vdW): 1.09 eV, indirect, from a point near k = (0, 0.22, 0) to a point near k = (0.25, 0, −0.4). The least direct gap is 1.15 eV, at the zone-boundary point k = (0.5, 0, 0). Spin–orbit coupling, which is left out, may narrow or close this gap. In our tests on 186 insulators with lead, pooled over methods from PBE and r²SCAN to hybrids and G₀W₀, it took 0.3 eV off the gap in the median, and up to 1.4. Here k is in the reciprocal axes of the conventional cell."]}, "run_times": {"this_calculation": ["VASP, optB86b-vdW single point, 2 runs (20 atoms): 1.8 min (24 k-points, spin-polarised, light settings) and 2.9 min (72 k-points) on 32 vCPUs (AMD EPYC).", "The learned potential PET-OMat, finite-difference Hessian to precondition DFT's relaxation (20 atoms): 17 s on 4 vCPUs (Intel Xeon).", "VASP, optB86b-vdW relaxation (20 atoms, 24 k-points, 4 steps): 4.0 min on 32 vCPUs (AMD EPYC).", "VASP, optB86b-vdW single point with band energies (20 atoms, 36 k-points, bands at 190 k-points): 9.1 min on 32 vCPUs (AMD EPYC).", "Together these used 9.5 vCPU-hours."]}}